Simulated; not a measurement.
{"material": "amorphous SiO₂/largely crystalline HfO₂ with an oxide layer of 50% Mg and 50% Y", "family": "dipole layers between amorphous silica and largely crystalline hafnia", "design": {"dopant": "Mg", "codopant": "Y", "share": 50}, "added_cations_1e14_per_cm2": {"Mg": 3.63, "Y": 3.63}, "method": "Learned potentials made this structure. NEP89 quenched the two films, and PET-MAD relaxed them, and then, with every mass set to 25 u, melted the middle of the stack at 5000 K, held it at 3200 K for 4.5 ps, cooled it to 1400 K in 9 ps and then to 100 K, and relaxed it. r²SCAN at 500 eV (PAW, Γ point, dipole correction) then relaxed it for up to 12 steps, towards 0.12 eV/Å. Atoms tagged 0 stayed where the potentials put them, and those tagged 2 moved as one body. The undoped stacks' and crystalline oxides' values were calculated beforehand in the DFT code, with the same PAW files. A threshold shift is the vacuum step of a blank, which is the same stack with a layer of HfO₂, less this stack's.", "check_against_measurements": "This method missed its check: for six elements, differences between mean shifts were 0.32 V off, where 0.25 was allowed and predicting no change gives 0.44. That supports a large change's direction, and not its size. The other quantities are unchecked. Measured with Y alone, in other stacks: −0.14 V for 0.1 nm of its oxide, and −0.22 V for 0.7 nm (Zheng et al., IEEE Transactions on Electron Devices, 2022).", "limits": "There is no silicon channel, gate metal or fixed charge, and the layer was put at the interface by hand. The potentials have no explicit long-range electrostatics. PET-MAD's energies favour large dipoles more than r²SCAN's do, so it probably exaggerates differences between layers. The slab's free faces can set its gap. The melt's height is fixed by an assumed volume for each oxide, which the added thickness mostly repeats.", "note": "This is one small glass. Its step scatters from glass to glass by 0.6 to 1.2 V, depending on the layer, so only the mean of many is a prediction. A state's shares are as the DFT code divides it among the atoms, and another division would give other shares.", "zero_of_the_shifts": "The blank only adds HfO₂ to HfO₂, which should shift nothing, yet its vacuum step lies 0.26 ± 0.05 V from that of the stack with no layer, for an unknown cause. So the zero of these shifts is unsure by about that much, and those from the blank were mostly more negative than the measured ones.", "threshold_shift_of_all_cells_V": {"mean": -0.422, "standard_error": 0.072, "cells": 128, "mean_from_the_stack_with_no_layer": -0.158}, "r2SCAN": {"vacuum_step_hafnia_less_silica_eV": 0.079, "slab_gap_eV": 3.826, "highest_filled_state_shares": {"O": 0.95, "Si": 0.0, "Hf": 0.04, "Mg": 0.0, "Y": 0.0}, "lowest_empty_state_shares": {"O": 0.69, "Si": 0.17, "Hf": 0.03, "Mg": 0.03, "Y": 0.07}, "threshold_shift_V": -1.224, "largest_force_left_eV_per_angstrom": 0.111, "dopants": {"Mg": {"effective_coordination_number": 4.17, "oxygen_bond_angstrom": 2.015, "share_of_its_oxygens_on_Si": 0.33, "share_of_its_oxygens_on_Hf": 0.73}, "Y": {"effective_coordination_number": 5.34, "oxygen_bond_angstrom": 2.253, "share_of_its_oxygens_on_Si": 0.48, "share_of_its_oxygens_on_Hf": 0.67}}, "Si_O_Si_bridges": 42, "oxygens_on_one_Si": 12, "O_O_bonds": 0}, "structure_from_the_learned_potentials": {"cell_angstrom": [10.5, 10.5, 29.0], "elements": "O O O O O O O O O Si O O Si Si O Si Si Si O O O O O O O Si O O O O O Si O O O O O O O O O O Si Si Si O Si O O O Si O O O Si Si O O Si Si Si O Si O Si Si O O Si O Si Si O Hf O O Hf Hf Hf O O Hf Hf O O O O Hf O O O O Hf Hf Hf Hf Hf O O O O Hf Hf O O O Hf O Hf O O O Hf Hf O O Hf O O Hf O Hf O O O Hf Hf O O O O O O Hf O O O O O O O O O O Mg Y Y Y Mg Mg Y O O O O Mg O O O O O O", "tags": "011011101101010001010010001001110010000111001101111111010001000001001111211122121221111211221111112221122222122211212222221212211111221222121111111111111111111111", "positions_angstrom": [[2.528, 2.356, 7.943], [0.308, 5.198, 16.735], [8.702, 10.119, 11.081], [9.384, 2.866, 5.67], [2.664, 2.236, 12.355], [1.282, 4.156, 11.318], [9.662, 10.24, 13.654], [5.701, 1.542, 8.328], [4.888, 2.013, 10.787], [1.508, 7.764, 10.089], [9.777, 0.232, 5.94], [0.979, 6.542, 11.006], [1.121, 2.605, 8.717], [8.364, 10.203, 12.685], [4.651, 5.591, 5.4], [5.046, 5.304, 8.554], [5.757, 1.38, 6.715], [9.143, 9.106, 9.873], [10.267, 6.33, 7.755], [6.613, 3.446, 13.412], [6.161, 8.542, 8.057], [0.676, 4.146, 8.56], [1.691, 4.479, 14.41], [8.3, 8.687, 6.388], [2.06, 7.514, 8.541], [2.782, 2.344, 6.324], [3.487, 10.473, 11.518], [6.246, 7.569, 5.615], [6.214, 5.723, 7.523], [7.897, 7.988, 9.853], [0.181, 8.679, 10.24], [0.117, 5.259, 11.342], [2.756, 3.814, 5.636], [6.211, 10.37, 6.241], [7.408, 2.562, 10.231], [10.495, 1.789, 7.875], [9.468, 9.701, 8.394], [2.093, 6.323, 6.231], [4.251, 1.66, 6.102], [2.835, 8.205, 10.852], [1.175, 1.919, 10.168], [5.486, 8.899, 10.612], [6.706, 8.83, 6.561], [8.045, 3.649, 6.256], [4.112, 8.978, 11.468], [4.898, 1.322, 13.298], [3.29, 5.213, 6.219], [3.289, 4.991, 16.646], [10.455, 2.215, 12.503], [5.307, 6.573, 9.607], [3.994, 1.425, 11.956], [5.436, 4.005, 9.377], [4.373, 4.37, 14.356], [9.724, 5.022, 12.671], [1.117, 7.121, 7.27], [6.354, 1.787, 13.791], [1.428, 1.684, 5.675], [7.371, 4.934, 5.428], [9.78, 4.975, 8.522], [1.269, 2.585, 11.646], [6.162, 5.963, 5.917], [6.855, 2.518, 6.28], [9.676, 9.382, 6.823], [8.59, 4.231, 7.696], [10.389, 1.69, 6.244], [6.248, 7.936, 9.539], [3.717, 4.89, 7.749], [0.492, 8.458, 6.578], [3.04, 5.107, 15.027], [9.445, 5.044, 10.148], [5.922, 2.492, 9.636], [5.957, 4.684, 14.411], [3.616, 9.132, 23.6], [4.11, 3.979, 18.26], [8.404, 0.575, 17.605], [5.576, 6.054, 17.641], [1.867, 2.731, 23.17], [1.867, 7.98, 23.167], [10.251, 4.715, 14.87], [7.118, 6.691, 23.536], [0.389, 2.559, 19.065], [3.616, 5.316, 22.069], [5.367, 7.979, 23.168], [1.96, 10.365, 17.956], [8.637, 6.024, 17.741], [8.533, 8.382, 16.514], [10.279, 8.105, 18.846], [0.12, 0.066, 22.069], [1.804, 0.548, 14.983], [3.655, 2.704, 19.799], [0.114, 3.881, 23.593], [5.366, 9.446, 21.78], [2.011, 1.533, 19.392], [5.234, 1.258, 19.419], [5.415, 6.826, 19.529], [10.376, 7.214, 16.873], [9.103, 1.372, 19.381], [7.104, 5.726, 20.025], [0.118, 6.692, 23.536], [3.618, 1.441, 23.542], [1.867, 4.195, 21.778], [7.258, 6.507, 16.329], [3.097, 0.525, 16.474], [8.869, 9.45, 21.776], [1.869, 1.469, 21.588], [8.87, 6.721, 21.582], [8.867, 2.729, 23.163], [0.118, 9.133, 23.594], [7.036, 9.554, 17.532], [7.114, 3.88, 23.589], [5.364, 1.467, 21.582], [7.118, 1.44, 23.533], [8.813, 6.843, 19.575], [1.808, 8.742, 19.159], [5.367, 6.718, 21.584], [9.496, 2.92, 15.167], [5.365, 2.73, 23.163], [8.866, 4.198, 21.775], [8.872, 1.47, 21.58], [0.116, 5.315, 22.068], [1.869, 6.717, 21.584], [7.117, 0.064, 22.067], [3.778, 8.024, 19.05], [3.617, 3.882, 23.595], [3.619, 9.248, 15.735], [7.116, 5.315, 22.067], [3.617, 0.064, 22.073], [2.962, 2.28, 17.482], [7.567, 1.19, 12.814], [7.038, 8.189, 18.972], [3.998, 5.341, 19.755], [3.551, 0.116, 19.983], [1.87, 9.444, 21.776], [8.868, 7.982, 23.164], [7.11, 0.511, 19.883], [3.617, 6.69, 23.539], [0.117, 1.44, 23.539], [5.364, 4.196, 21.773], [0.457, 8.04, 15.114], [7.117, 9.131, 23.593], [8.519, 3.087, 18.627], [0.311, 0.12, 19.95], [3.097, 6.718, 14.788], [1.778, 7.649, 17.496], [9.118, 8.476, 14.592], [2.263, 8.779, 14.207], [3.868, 7.356, 16.834], [8.448, 3.163, 11.923], [5.854, 8.181, 14.067], [0.093, 1.351, 14.359], [7.597, 2.62, 16.768], [6.756, 4.446, 15.811], [5.735, 2.843, 18.181], [8.968, 6.3, 15.111], [6.532, 1.399, 15.293], [10.125, 4.271, 18.465], [10.286, 5.519, 19.927], [7.512, 8.994, 13.337], [6.288, 6.246, 14.209], [4.297, 8.532, 12.987], [5.265, 0.107, 17.696], [6.076, 8.211, 16.11]]}, "structure_after_r2SCAN": {"cell_angstrom": [10.5, 10.5, 29.0], "elements": "O O O O O O O O O Si O O Si Si O Si Si Si O O O O O O O Si O O O O O Si O O O O O O O O O O Si Si Si O Si O O O Si O O O Si Si O O Si Si Si O Si O Si Si O O Si O Si Si O Hf O O Hf Hf Hf O O Hf Hf O O O O Hf O O O O Hf Hf Hf Hf Hf O O O O Hf Hf O O O Hf O Hf O O O Hf Hf O O Hf O O Hf O Hf O O O Hf Hf O O O O O O Hf O O O O O O O O O O Mg Y Y Y Mg Mg Y O O O O Mg O O O O O O", "tags": "011011101101010001010010001001110010000111001101111111010001000001001111211122121221111211221111112221122222122211212222221212211111221222121111111111111111111111", "positions_angstrom": [[2.528, 2.356, 7.943], [0.383, 5.074, 16.649], [8.708, 10.038, 11.05], [9.384, 2.866, 5.67], [2.702, 2.194, 12.321], [1.259, 4.069, 11.271], [9.678, 10.087, 13.608], [5.701, 1.542, 8.328], [4.953, 2.055, 10.815], [1.52, 7.71, 10.099], [9.777, 0.232, 5.94], [1.038, 6.467, 11.016], [1.121, 2.605, 8.717], [8.374, 10.058, 12.656], [4.651, 5.591, 5.4], [5.046, 5.304, 8.554], [5.757, 1.38, 6.715], [9.14, 9.04, 9.846], [10.267, 6.33, 7.755], [6.656, 3.279, 13.384], [6.161, 8.542, 8.057], [0.676, 4.146, 8.56], [1.747, 4.343, 14.329], [8.3, 8.687, 6.388], [2.06, 7.514, 8.541], [2.782, 2.344, 6.324], [3.553, 10.473, 11.399], [6.246, 7.569, 5.615], [6.214, 5.723, 7.523], [7.904, 7.917, 9.803], [0.153, 8.564, 10.212], [0.126, 5.2, 11.32], [2.756, 3.814, 5.636], [6.211, 10.37, 6.241], [7.47, 2.533, 10.198], [10.495, 1.789, 7.875], [9.468, 9.701, 8.394], [2.093, 6.323, 6.231], [4.251, 1.66, 6.102], [2.827, 8.197, 10.856], [1.2, 1.863, 10.136], [5.511, 8.88, 10.589], [6.706, 8.83, 6.561], [8.045, 3.649, 6.256], [4.129, 8.966, 11.432], [4.908, 1.209, 13.29], [3.29, 5.213, 6.219], [3.351, 4.863, 16.567], [10.498, 2.078, 12.473], [5.293, 6.566, 9.601], [4.04, 1.398, 11.933], [5.483, 3.997, 9.335], [4.418, 4.193, 14.292], [9.737, 4.905, 12.635], [1.117, 7.121, 7.27], [6.381, 1.634, 13.773], [1.428, 1.684, 5.675], [7.371, 4.934, 5.428], [9.78, 4.975, 8.522], [1.296, 2.504, 11.626], [6.162, 5.963, 5.917], [6.855, 2.518, 6.28], [9.676, 9.382, 6.823], [8.59, 4.231, 7.696], [10.389, 1.69, 6.244], [6.257, 7.91, 9.527], [3.717, 4.89, 7.749], [0.492, 8.458, 6.578], [3.1, 4.969, 14.95], [9.45, 5.071, 10.127], [5.969, 2.491, 9.638], [5.997, 4.537, 14.354], [3.747, 9.024, 23.509], [4.258, 3.881, 18.18], [8.518, 0.44, 17.507], [5.645, 5.889, 17.577], [1.998, 2.624, 23.079], [1.999, 7.872, 23.076], [10.31, 4.575, 14.816], [7.25, 6.583, 23.445], [0.513, 2.427, 18.966], [3.747, 5.208, 21.978], [5.498, 7.872, 23.077], [2.085, 10.274, 17.851], [8.731, 5.917, 17.652], [8.617, 8.251, 16.396], [10.371, 7.996, 18.753], [0.252, -0.041, 21.978], [1.888, 0.384, 14.908], [3.79, 2.603, 19.708], [0.246, 3.774, 23.502], [5.497, 9.339, 21.689], [2.149, 1.434, 19.304], [5.357, 1.143, 19.334], [5.518, 6.723, 19.457], [10.455, 7.093, 16.79], [9.232, 1.223, 19.287], [7.215, 5.622, 19.93], [0.249, 6.585, 23.445], [3.75, 1.334, 23.451], [1.999, 4.088, 21.687], [7.321, 6.361, 16.286], [3.235, 0.409, 16.386], [9.001, 9.343, 21.685], [2.001, 1.361, 21.497], [9.002, 6.614, 21.491], [8.998, 2.622, 23.072], [0.249, 9.026, 23.503], [7.133, 9.433, 17.412], [7.246, 3.772, 23.498], [5.495, 1.36, 21.491], [7.25, 1.333, 23.442], [8.926, 6.719, 19.497], [1.893, 8.656, 19.053], [5.498, 6.611, 21.493], [9.523, 2.786, 15.067], [5.497, 2.622, 23.072], [8.998, 4.091, 21.684], [9.004, 1.363, 21.489], [0.248, 5.208, 21.977], [2.001, 6.61, 21.493], [7.249, -0.044, 21.976], [3.856, 7.9, 18.956], [3.748, 3.775, 23.504], [3.717, 9.105, 15.68], [7.247, 5.208, 21.976], [3.748, -0.043, 21.982], [3.138, 2.157, 17.388], [7.568, 1.03, 12.777], [7.126, 8.062, 18.833], [4.121, 5.234, 19.68], [3.674, 0.009, 19.885], [2.001, 9.336, 21.685], [9.0, 7.875, 23.073], [7.237, 0.39, 19.79], [3.748, 6.583, 23.448], [0.249, 1.333, 23.448], [5.496, 4.089, 21.682], [0.5, 7.824, 14.967], [7.249, 9.024, 23.502], [8.646, 2.937, 18.539], [0.453, -0.013, 19.844], [3.192, 6.574, 14.69], [1.851, 7.583, 17.366], [9.156, 8.251, 14.471], [2.32, 8.652, 14.188], [3.939, 7.205, 16.768], [8.489, 3.023, 11.955], [5.87, 8.016, 14.0], [0.147, 1.18, 14.328], [7.683, 2.482, 16.714], [6.79, 4.304, 15.753], [5.87, 2.725, 18.107], [8.986, 6.118, 15.02], [6.601, 1.212, 15.26], [10.239, 4.136, 18.388], [10.403, 5.406, 19.818], [7.539, 8.812, 13.246], [6.308, 6.086, 14.101], [4.326, 8.517, 12.942], [5.377, -0.006, 17.604], [6.145, 8.058, 16.029]]}, "run_times": ["melt and quench of 2 cells with the learned potential PET-MAD, 64 runs (162 atoms): 3,751 to 5,517 s each on 4 vCPUs (AMD EPYC).", "r²SCAN relaxation, 128 runs (162 atoms): 134 to 1,151 s each on 16 vCPUs (AMD EPYC, Intel Xeon).", "HSE06 single point, 4 runs (162 atoms): 426 to 586 s each on 16 vCPUs (AMD EPYC)."]}